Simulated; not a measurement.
{"formula": "Ac6MoO12", "space_group": "R-3", "property": "refractive index and optical absorption", "method": {"name": "r²SCAN by independent particles, moved to HSE06's gap, without excitons, local fields, phonons or spin–orbit coupling", "program": "dft", "known_error": "In our tests on 54 crystals with direct gaps over 1.2 eV, it missed the refractive index measured below the gap by 3% on average, while Abbe numbers were about a quarter too high, and absorption near the edge was often only half the measured."}, "notes": ["The onsets share the error of HSE06's gap. In our tests on 25 oxides of early transition metals to which it gave 2 to 4 eV, HSE06 missed the measured gap, mostly an edge of absorption, by 0.4 eV on average, and was usually too wide.", "Coordinates of k are in the reciprocal axes of the conventional cell.", "The remaining notes are on the crystal's structure and ground state.", "The gap in r²SCAN is typically 20 to 30% too narrow, by our tests."], "caution": "Some of these results are doubtful; see the notes after them.", "structure": {"cell": {"a": 10.632, "c": 10.245}, "sites": [["Ac", "18f", 0.0498, 0.2562, 0.651], ["Mo", "3a", 0, 0, 0], ["O", "18f", 0.0391, 0.1703, 0.8964], ["O", "18f", 0.0404, 0.2288, 0.4061]], "relaxed_in": "r²SCAN", "starting_structure": "a calculated one from the Alexandria database"}, "values": {"refractive_index_at_long_wavelengths": 2.07, "electronic_permittivity": 4.29, "refractive_index_at_589_nm": 2.14, "refractive_index_at_589_nm_by_polarisation": {"across c": 2.16, "along c": 2.1}, "birefringence_at_long_wavelengths": 0.046, "birefringence_at_589_nm": 0.054, "abbe_number": 20, "onset_of_direct_absorption_at_1_per_μm_eV": 3.67, "onset_above_band_gap_eV": 0.07, "onset_of_direct_absorption_at_10_per_μm_eV": 3.89, "direct_absorption_at_589_nm_per_μm": 0, "efficiency_of_an_ideal_solar_cell_0.5_μm_thick_by_direct_absorption_percent": 0.7}, "ground_state": {"method": "r²SCAN", "program": "dft", "energy_above_hull_meV_per_atom": 31, "magnetic_order": "none"}, "notes_on_the_results": {"notes": ["Every transition is moved up by 0.96 eV, which makes the least direct gap 3.63 eV, as in HSE06. The band gap in HSE06 is 3.60 eV, and without phonons nothing is absorbed between the two.", "The transition across r²SCAN's least direct gap, at the zone-boundary point k = (0.5, 0.5, 0), is forbidden or nearly so: its Kane energy 2|p|²/m is under 0.01 eV. No transition at that point up to 3.0 eV higher has a mean Kane energy of 1 eV.", "The polarisations' onsets lie close together: their spread, from where one reaches 1 per μm to where all do, is 0.03 eV.", "Up to 11 eV, the mean ε₂, smoothed by 0.1 eV, has peaks of 4.2 at 4.5 eV, 2.1 at 6.2 eV and 4.9 at 9.9 eV.", "Spin–orbit coupling, which is left out, narrows the least direct gap by 0.10 eV, and may move the onsets by as much."]}, "run_times": {"this_property": ["HSE06 single point with band energies (19 atoms, 3×3×3 k-mesh, bands at 4 k-points): 48 s on 32 vCPUs (Intel Xeon).", "r²SCAN single point with independent-particle optics, 2 runs (19 atoms, 54 k-points): 62 s (1 k-point for the optics, 110 empty bands) and 34 min (144 empty bands, k·p interpolation between the k-points) on 4 vCPUs (Intel Xeon).", "Together these used 2.8 vCPU-hours."]}}